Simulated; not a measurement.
{"formula": "MgWPt6", "space_group": "P4/mmm", "property": "altermagnetism and spin splitting", "method": {"name": "r²SCAN", "program": "dft", "known_error": "Its classing of a given order agreed with a second analysis for all 137 antiferromagnets in our tests, so it is as sure as the calculated order and structure."}, "notes": ["The values leave out spin–orbit coupling."], "caution": "The crystal's structure or ground state is in some doubt; see the notes after the results.", "structure": {"cell": {"a": 3.942, "c": 7.853}, "sites": [["Mg", "1a", 0, 0, 0], ["W", "1b", 0, 0, 0.5], ["Pt", "1c", 0.5, 0.5, 0], ["Pt", "1d", 0.5, 0.5, 0.5], ["Pt", "4i", 0, 0.5, 0.2582]], "relaxed_in": "r²SCAN", "starting_structure": "a calculated one from the Open Quantum Materials Database"}, "values": {"is_altermagnet": false, "largest_spin_moment_within_a_sphere_μB": 0.1}, "ground_state": {"method": "r²SCAN", "program": "dft", "energy_above_hull_meV_per_atom": 0, "magnetic_order": "antiferromagnetic", "kind_of_order_is_decided_in_this_method": false}, "notes_on_the_results": {"notes": ["In the calculated order, spins are parallel out to 5.57 Å, and opposed in all of the W–W pairs at 7.85 Å and in none at 7.88 Å. The real crystal's pattern can be another.", "It isn't an altermagnet, since a translation takes one spin's atoms to the other's, which makes the two spins' bands the same at every k-point. None of the orders that were searched is one.", "The remaining notes are on the crystal's structure and ground state.", "The magnetic order is undecided, since the lowest states are too close to rank with confidence. DFT often gives a metal weak moments that the real one lacks, so this one's may not be real.", "The moments vanish in a run with spin–orbit coupling, so the magnetic order that is given may exist only without it."]}}